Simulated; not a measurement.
{"material": "amorphous Si₂₅As₅Se₇₀", "nominal_atomic_percent": {"As": 5.0, "Se": 70.0, "Si": 25.0}, "how_its_cells_were_made": "A learned potential (a NEP) cooled 6 melts of about 100 atoms (starting temperature 1200 K) at 0.7 K/ps, under 0.3 GPa, and another, PET-MAD, annealed them. VASP, in r²SCAN+rVV10 without spin, then relaxed each glass's atoms and volume at 0 K. The melts were cooled under a load, which was chosen to bring six trial glasses near their measured densities. So fast a quench leaves more disorder than a real glass has, and the composition may really crystallise or unmix.", "cell": "Number 5 of 6. One cell's values scatter about the glass's.", "atoms_in_the_cell": {"As": 4, "Se": 69, "Si": 25}, "structure": {"method": "A learned potential's quench, last relaxed in r²SCAN+rVV10 by our DFT code.", "cubic_cell_side_angstrom": 14.454, "positions_angstrom": {"As": [[10.62, 9.86, 9.68], [5.2, 4.58, 9.51], [5.04, 6.23, 0.38], [7.89, 7.61, 4.99]], "Se": [[4.95, 9.56, 0.26], [7.72, 1.64, 3.71], [0.18, 7.13, 7.79], [6.83, 10.9, 6.54], [6.05, 4.81, 3.68], [3.8, 0.51, 1.89], [5.76, 9.96, 10.78], [11.85, 6.31, 10.04], [7.24, 6.63, 11.49], [5.36, 6.84, 2.74], [9.48, 8.97, 2.28], [1.4, 0.58, 13.46], [8.27, 5.33, 4.34], [0.81, 10.57, 9.09], [11.02, 6.03, 13.85], [8.91, 0.61, 5.51], [7.79, 2.48, 8.61], [9.44, 10.79, 3.71], [1.37, 2.98, 2.06], [0.26, 13.92, 2.61], [12.17, 11.76, 7.16], [11.25, 2.67, 10.73], [9.55, 8.86, 11.63], [3.85, 3.1, 13.51], [11.01, 9.69, 0.57], [12.73, 0.73, 5.67], [14.24, 3.34, 8.63], [3.17, 5.67, 8.92], [8.45, 5.91, 8.12], [11.13, 3.02, 3.55], [5.17, 3.88, 0.89], [2.46, 9.55, 12.26], [2.18, 1.2, 5.35], [3.45, 13.22, 8.06], [8.78, 11.39, 9.45], [13.24, 10.16, 3.72], [1.57, 7.88, 4.29], [3.47, 9.32, 7.64], [4.23, 12.72, 12.84], [13.96, 14.12, 9.09], [5.04, 5.73, 11.63], [10.3, 14.04, 2.0], [4.53, 10.05, 4.0], [2.71, 4.62, 6.83], [14.03, 4.53, 12.11], [6.97, 7.36, 9.26], [12.22, 11.26, 10.89], [4.55, 2.27, 10.03], [10.75, 3.62, 7.1], [7.88, 11.57, 13.32], [12.37, 8.48, 5.13], [5.08, 13.76, 4.71], [10.0, 0.13, 12.71], [9.52, 7.51, 6.82], [13.49, 6.87, 1.87], [10.19, 0.01, 8.36], [12.9, 12.9, 14.13], [7.64, 12.16, 3.02], [9.17, 3.02, 0.65], [7.62, 3.06, 12.17], [13.51, 8.29, 12.83], [2.6, 6.58, 0.36], [7.05, 14.01, 10.69], [5.84, 7.26, 6.23], [13.85, 4.95, 5.18], [6.67, 0.3, 0.05], [1.6, 11.89, 5.42], [12.72, 1.91, 0.35], [1.23, 10.04, 1.16]], "Si": [[5.14, 9.42, 6.1], [7.93, 10.45, 11.33], [10.08, 2.27, 8.8], [0.18, 8.69, 2.66], [1.91, 0.99, 3.08], [12.23, 7.8, 0.21], [12.59, 6.3, 12.2], [6.02, 11.68, 4.56], [14.18, 0.16, 0.48], [2.62, 1.86, 0.47], [6.44, 13.28, 12.79], [9.6, 1.71, 2.45], [14.24, 7.19, 5.54], [10.79, 1.95, 5.52], [2.78, 8.8, 14.41], [12.28, 14.02, 7.56], [12.83, 4.25, 10.18], [11.38, 0.1, 0.06], [4.51, 10.46, 12.64], [13.43, 11.9, 9.07], [6.72, 1.8, 10.5], [3.08, 13.58, 5.83], [2.31, 11.31, 7.51], [8.39, 1.49, 13.6], [0.48, 4.95, 7.2]]}}, "density": {"method": "The volume that VASP's r²SCAN+rVV10 gave after the learned potential's quench.", "known_error": "It was about 4% under the measured density in 32 chalcogenide glasses and films.", "g_per_cm3": 3.55}, "thermal_conductivity": {"method": "Calculated by the harmonic theory of Allen and Feldman, in r²SCAN+rVV10 without spin, by our plane-wave PAW DFT code. That relaxed the cell's atoms again at its volume, to 0.003 eV/Å, and found its force constants by perturbation theory, at 300 eV and Γ. They were interpolated to 4×4×4 wavevectors, with the long-ranged forces of the Born charges. A mode's diffusivity sums its couplings to the others by the heat flux, and we gave that sum's delta function a Gaussian's standard deviation of 0.47 meV, which is four spacings of the lower half of the modes. The modes have Bose–Einstein statistics, and the structure is frozen at every temperature. Anharmonicity, the long free paths of sound waves, any electrons' heat and a film's interfaces are left out.", "known_error": "It usually reads low, and it failed its check on changes. For about 35 chalcogenide glasses and films at room temperature, it gave a median of about 0.75 of the measured value, and 0.6 to 1.15 for eight in ten. Most bulk selenides read about 0.7, as did Ge₂Sb₂Te₅, the best-measured film, while one laboratory's films and two Te-rich glasses mostly read high. It followed the changes among bulk Ge–Ga–Se glasses, but among like tellurides it did worse than assuming none. Other temperatures are unchecked, and many such glasses soften or crystallise below 600 K.", "at_300_k_w_per_m_k": 0.154, "along_x_y_and_z_at_300_k_w_per_m_k": [0.158, 0.126, 0.178], "by_temperature_w_per_m_k": {"100 K": 0.128, "150 K": 0.139, "200 K": 0.147, "250 K": 0.151, "300 K": 0.154, "400 K": 0.157, "500 K": 0.159, "600 K": 0.16}}, "dielectric_response": {"method": "Perturbation theory in r²SCAN+rVV10 by our DFT code, on one shifted k-point, with the ions' part from the harmonic modes at Γ. One soft mode can dominate that part in a cell.", "known_error": "These weren't checked against measurements, and defect levels in a quenched cell's gap can inflate them. In 99 chalcogenide cells the electronic constant was a median 6% above that of a method in VASP, and the static one 9%.", "electronic_dielectric_constant": 5.04, "static_dielectric_constant": 6.32, "mean_born_charges_e": {"As": 1.53, "Se": -0.92, "Si": 2.3}}, "run_times": ["r²SCAN+rVV10 relaxation, perturbation theory with a field and Allen–Feldman sums in our DFT code (98 atoms): 844 s on 16 vCPUs (AMD EPYC)."]}